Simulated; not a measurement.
{"formula": "AgGaS2", "space_group": "Pna2_1", "property": "point defect", "of": {"defect": "interstitial S"}, "method": {"name": "HSE06 supercell at one k-point, with the atoms held where r²SCAN left them after a search in PBEsol, and corrected for its size", "program": "VASP 6.6.1, with our DFT code for the band gap and the permittivities, and pydefect 0.10.1 for the correction"}, "notes": ["Charges from +2 to −2 were calculated, in a supercell of 64 atoms whose images lie 12.3 Å apart. There, at one mean-value k-point, away from Γ, VASP relaxed 16 defect structures with PBEsol, and then, with r²SCAN, the best at each charge that the defect held. A relaxation stops, often at its first step in the second functional, once it is predicted to gain under 4 meV more in the first or 8 meV in the second, and that gain is counted. One that runs out of steps may have up to 50 meV left. The size correction (after Kumagai and Oba) uses a static permittivity of 8.7 to 9.1 by axis.", "VASP then ran HSE06 on six of the defect's structures and on the perfect cell, with the atoms held. Those are the states that were stable in r²SCAN or might become so, and the hybrid hasn't tested any other charge. The valence-band top is the perfect cell's highest level, moved by r²SCAN's step from its k-point to the true top, and the gap of 2.4 eV is HSE06's by our DFT code.", "Each charge's spin was chosen at a k-point that splits degenerate levels, and in PBEsol unless another came close there, so a higher one may be the true one. Only its likeliest places were calculated, so a lower one may have been missed. Only the nearest neighbours are listed, so longer bonds may be left out.", "The remaining notes are on the crystal's structure and ground state.", "r²SCAN puts Cu's and Ag's filled d levels too high, so such a compound's gap is typically 0.6 to 1.1 eV too narrow, and can close."], "caution": "Some of these results are doubtful; see the notes after them.", "structure": {"cell": {"a": 6.631, "b": 8.043, "c": 6.478}, "sites": [["Ag", "4a", 0.0856, 0.1263, 0], ["Ga", "4a", 0.0689, 0.6261, 0.008], ["S", "4a", 0.0589, 0.6083, 0.6545], ["S", "4a", 0.1001, 0.1404, 0.6097]], "relaxed_in": "r²SCAN", "starting_structure": "a guess, made by putting other elements into another crystal's structure, and relaxing or resizing it with learned potentials"}, "values": {"host_band_gap_eV": 2.38, "stable_charges": [1, 0, -2], "transition_levels": [{"charges": "+1/0", "above_valence_band_eV": 0.47, "below_conduction_band_eV": 1.91}, {"charges": "0/-2", "above_valence_band_eV": 2.31, "below_conduction_band_eV": 0.07}]}, "ground_state": {"method": "r²SCAN", "program": "our DFT code", "energy_above_hull_meV_per_atom": 0, "magnetic_order": "none"}, "notes_on_the_results": {"notes": ["As the Fermi level rises through the gap, the defect's charge goes from +1 to 0, then −2. (+1/0) lies 0.47 eV above the valence-band top and 1.91 eV below the conduction-band bottom. (0/−2) lies 2.31 eV above the valence-band top and 0.07 eV below the conduction-band bottom. It takes more than one electron at once (negative U), and there the charge −1 lies 0.84 eV higher.", "Counting from the valence-band top, the study from r²SCAN's energies, in the same gap, has (+2/+1) at 0.08 eV; (+1/0) at 0.67 eV; (0/−2) at 2.18 eV.", "At a charge of −2, it has 2 Ga at 2.30 to 2.34 Å and 2 Ag at 2.38 to 2.80 Å, and one S atom has moved 1.3 Å away from it. At a charge of 0, it has 1 S at 2.03 Å and 1 Ga at 2.24 Å, and one S atom has moved 1.1 Å away from it. At a charge of +1, with one unpaired electron and 50% of the atoms' spin on one S and one Ag, it has 1 S at 1.99 Å, and one Ag atom has moved 0.9 Å away from it.", "That near the conduction-band bottom, and at so high a charge, (0/−2) may not lie in the gap at all, given the error of the correction for the cell's size.", "Another form of this crystal is 3 meV per atom lower, so this one may be unstable to a distortion that this supercell can't hold."], "on_the_method": {"known_error": "This sort of defect wasn't checked systematically, but donors' levels deeper than 0.1 eV were 0.3 eV from measured ones on average, and anion vacancies' 0.5 eV."}}, "run_times": {"this_property": ["Our DFT code, r²SCAN single point (16 atoms, 36 k-points): 17 s on 4 vCPUs (AMD EPYC).", "Our DFT code, HSE06 single point with band energies (16 atoms, 36 k-points, bands at 1 k-point): 1.8 min on 16 vCPUs (AMD EPYC).", "Our DFT code, r²SCAN single point with band energies (16 atoms, 64 k-points, bands at 4 k-points): 21 s on 4 vCPUs (AMD EPYC).", "Our DFT code, r²SCAN DFPT Γ-point phonons, permittivity and Born charges with their ground state (16 atoms, 48 k-points, further k-points of its own for the field's response): 1.9 min on 16 vCPUs (AMD EPYC).", "pydefect, finite-size charge corrections, 28 runs: 2 s each on 4 vCPUs, summing to 56 s.", "Its runs, timed or not, include those on the perfect crystal, and the semilocal search for the defect's structures."]}}